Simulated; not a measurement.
{"formula": "Pb2GeSbS5", "space_group": "Cmc2_1", "property": "orbital make-up of the electronic states", "method": {"name": "r²SCAN+rVV10, with Löwdin's projections of the states", "program": "our DFT code", "known_error": "In our tests on 61 crystals, our DFT code and VASP agreed within 0.05 eV on a centre and 1 point on a share nine times in ten, but another choice of orbitals often changes a share by 10 to 60% of itself, and typically moves a centre by 0.1 eV, or by 0.3 for an early metal's d and 0.7 for a metal's p."}, "notes": ["Our DFT code projects the states on free atoms' orbitals, made orthogonal by Löwdin's method, and our own script averages over energy, so counts and shares are approximate.", "A shell's centre is the mean energy of the middle 80% of its filled states, over all its element's atoms, and its marks are the means around their 10% and 90% points. Its count includes its share of the bonds, so a formally empty shell has one too.", "Energies are from the Fermi level, and states are counted down to −17 eV. A shell may have gaps between its marks, so its centre is a mean and needn't be a level. Weight in a distant band can pull a mark far out, and the centre too.", "Densities of states are of both spins, and are converged to about 5%, except beside narrow peaks and in dips. Those at the Fermi level are averaged over about 0.1 eV, so beside a steep edge they take in its tail.", "The rest of the states lies in shells that aren't named, such as most elements' outer s, or in no orbital, as between the atoms.", "These states are calculated without spin–orbit coupling, which would split Pb 6p and Sb 5p."], "values": {"filled_shells": {"Pb 6s": {"electrons_per_atom": 2.0, "centre_eV": -8.41, "lower_mark_eV": -10.4, "upper_mark_eV": -3.1}, "Pb 6p": {"electrons_per_atom": 1.5, "centre_eV": null, "lower_mark_eV": null, "upper_mark_eV": -2.6}, "Ge 4s": {"electrons_per_atom": 1.4, "centre_eV": -9.59, "lower_mark_eV": -15.5, "upper_mark_eV": -1.6}, "Ge 4p": {"electrons_per_atom": 2.2, "centre_eV": null, "lower_mark_eV": null, "upper_mark_eV": -2.2}, "Sb 5s": {"electrons_per_atom": 1.9, "centre_eV": -9.32, "lower_mark_eV": -14.4, "upper_mark_eV": -2.2}, "Sb 5p": {"electrons_per_atom": 2.4, "centre_eV": null, "lower_mark_eV": null, "upper_mark_eV": -2.6}, "S 3p": {"electrons_per_atom": 4.6, "centre_eV": -3.89, "lower_mark_eV": -7.3, "upper_mark_eV": -2.2}}, "states_at_the_fermi_level_per_eV_per_atom": 0.11, "mean_states_per_eV_per_atom_in_ranges_from_the_fermi_level": {"−1.5 to 0 eV": 0.073, "−0.3 to 0 eV": 0.082, "0 to 0.3 eV": 0.13, "0 to 1.5 eV": 0.36}, "shares_at_the_fermi_level_percent": {"Sb 5p": 29, "S 3p": 25, "Pb 6p": 14, "Ge 4s": 9, "Ge 4p": 7, "Pb 6s": 1, "Sb 5s": 1, "the rest": 13}, "states_at_the_fermi_level_per_eV_per_atom_of_its_element": {"Pb 6s": 0.004, "Pb 6p": 0.072, "Ge 4s": 0.093, "Ge 4p": 0.074, "Sb 5s": 0.006, "Sb 5p": 0.29, "S 3p": 0.05}}, "structure": {"cell": {"a": 4.21, "b": 17.281, "c": 11.866}, "sites": [["Pb", "4a", 0, 0.1165, 0], ["Pb", "4a", 0, 0.1216, 0.3548], ["Ge", "4a", 0, 0.455, 0.0899], ["Sb", "4a", 0, 0.2043, 0.704], ["S", "4a", 0, 0.0175, 0.665], ["S", "4a", 0, 0.2868, 0.3435], ["S", "4a", 0, 0.3279, 0.0323], ["S", "4a", 0, 0.3457, 0.6793], ["S", "4a", 0, 0.4862, 0.4204]], "relaxed_in": "r²SCAN+rVV10", "starting_structure": "a calculated one from the Alexandria database"}, "ground_state": {"method": "r²SCAN+rVV10", "program": "our DFT code", "energy_above_hull_meV_per_atom": 58, "magnetic_order": "none"}, "notes_on_the_results": {"notes": ["Part of Pb 6p lies far down, among the s bands, which pull its lower mark down to −14.3 eV, and can pull its centre too, which comes out at −5.43 eV, so neither is given as a value.", "Part of Ge 4p lies far down, among the s bands, which pull its lower mark down to −14.3 eV, and can pull its centre too, which comes out at −7.17 eV, so neither is given as a value.", "Part of Sb 5p lies far down, among the s bands, which pull its lower mark down to −13.0 eV, and can pull its centre too, which comes out at −5.56 eV, so neither is given as a value.", "Within 1.5 eV of the Fermi level the density of states, per eV and atom and averaged over about 0.1 eV, is highest (0.64) at the upper end of that range. Within 1.5 eV of the Fermi level it is lowest (0.046) at −1.35 eV."]}, "run_times": {"this_property": ["Our DFT code, r²SCAN+rVV10 single point with density of states (18 atoms, 243 k-points, 1,536-point k-mesh for the density of states): 3.7 min on 16 vCPUs (Intel Xeon)."]}}